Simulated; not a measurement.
{"formula": "Fe3O4", "space_group": "Imma", "property": "refractive index and optical absorption", "method": {"name": "r²SCAN+U by independent particles, moved to HSE06's gap, without excitons, local fields, phonons or spin–orbit coupling", "program": "dft", "known_error": "We have no test on magnets, and in our tests on 54 other crystals with direct gaps over 1.2 eV, it missed the refractive index measured below the gap by 3% on average."}, "notes": ["In a magnet one shift for all transitions is crude, and those within an ion's own shell, which colour many such crystals, are missing.", "HSE06 can hold up moments and open a false gap in a compound that is really a metal, as many with one d electron or a mixed valence are.", "The onsets share the error of HSE06's gap. In our tests on 44 magnetic insulators of 3d metals, HSE06 missed the measured gap, mostly an edge of absorption, by 0.7 eV on average, and was usually too wide.", "Coordinates of k are in the reciprocal axes of the conventional cell.", "The remaining notes are on the crystal's structure and ground state.", "In our tests on oxides, the gap in r²SCAN with a U missed measured ones by 0.5 eV on average, and was about as often too wide as too narrow.", "r²SCAN+U can choose the wrong magnetic order, or give one to a crystal that really has none."], "caution": "Some of these results are doubtful; see the notes after them.", "values": {"refractive_index_at_long_wavelengths": 2.41, "electronic_permittivity": 5.82, "refractive_index_at_589_nm": 2.34, "refractive_index_at_589_nm_by_polarisation": {"along a": 2.28, "along b": 2.46, "along c": 2.28}, "birefringence_at_long_wavelengths": 0.131, "birefringence_at_589_nm": 0.18, "abbe_number": null, "onset_of_direct_absorption_at_1_per_μm_eV": 1.47, "onset_above_band_gap_eV": 0.63, "onset_of_direct_absorption_at_10_per_μm_eV": 1.6, "direct_absorption_at_589_nm_per_μm": 1.1, "efficiency_of_an_ideal_solar_cell_0.5_μm_thick_by_direct_absorption_percent": 16.9}, "measured": ["Measured on Fe3O4 (Fd-3m): refractive index 2.42 (at 589 nm, 298 K).", "Measured on Fe3O4 (magnetite, Fd-3m): refractive index 2.42 (visible).", "Measured on Fe3O4 (inverse spinel, Fd-3m): refractive index 2.42."], "structure": {"cell": {"a": 5.914, "b": 5.979, "c": 8.506}, "sites": [["Fe", "4a", 0, 0, 0], ["Fe", "4c", 0.25, 0.25, 0.25], ["Fe", "4e", 0, 0.25, 0.6309], ["O", "8h", 0, 0.0041, 0.2382], ["O", "8i", 0.2358, 0.25, 0.9982]], "relaxed_in": "r²SCAN+U (U = 2.5 eV on Fe)", "starting_structure": "a calculated one from the Materials Project"}, "ground_state": {"method": "r²SCAN+U", "program": "dft", "energy_above_hull_meV_per_atom": 0, "magnetic_order": "ferrimagnetic"}, "notes_on_the_results": {"notes": ["Every transition is moved up by 0.40 eV, which makes the least direct gap 0.98 eV, as in HSE06. The band gap in HSE06 is 0.84 eV, and without phonons nothing is absorbed between the two.", "The transition across r²SCAN+U's least direct gap, at the zone-boundary point k = (0, 0, 1), is forbidden or nearly so: its Kane energy 2|p|²/m is under 0.01 eV. No transition at that point up to 3.0 eV higher has a mean Kane energy of 1 eV.", "Direct absorption that is under 1 per μm, but can still matter in a thick piece, begins at the least direct gap of 0.98 eV.", "Some polarisation reaches 1 per μm at 1.09 eV, but from 1.13 to 1.42 eV none does, and only at 1.51 eV do they all. By axis, it is first reached at 1.09 eV along a, 1.43 eV along b and 1.51 eV along c.", "Up to 8 eV, the mean ε₂, smoothed, has peaks of 3.1 at 1.7 eV and 5.2 at 4.7 eV.", "Light of 589 nm lies above the direct gap, so the index there is the real part of a complex one, which we haven't tested and which can change fast with the wavelength. The mean index rises by 0.4031 from 656 to 486 nm, for an Abbe number of 3.3, which doesn't count, since the crystal absorbs at or near those wavelengths.", "Sunlight (AM1.5G) offers 52.6 mA/cm² above the band gap of 0.84 eV, of which a film 500 nm thick on a mirror, with no reflection at its front, absorbs 33.9. With only the radiative loss of a perfect absorber with that gap, a film's efficiency would be 16.9%.", "A weaker band lies below the main absorption, and the onset at 1 per μm may be either's."]}, "run_times": {"this_property": ["HSE06 single point, 2 runs (14 atoms, 48 k-points, spin-polarised): 3.6 to 7.8 min each on 16 vCPUs.", "PBEsol+U single point, 2 runs (14 atoms, 16 k-points, spin-polarised): 7 s each on 4 vCPUs (AMD EPYC).", "PBEsol+U search for the lowest filling of the orbitals (14 atoms, 16 k-points, spin-polarised, light settings): 23 s on 4 vCPUs (AMD EPYC).", "r²SCAN+U single point with independent-particle optics, 2 runs (14 atoms, 245 k-points, spin-polarised): 26 s (1 k-point for the optics, 48 empty bands) and 4.3 min (66 empty bands) on 16 vCPUs (AMD EPYC).", "Together these used 4.4 vCPU-hours."]}}